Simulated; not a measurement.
{"material": "amorphous In₃₀Sn₂₇Ge₂₆Zn₁₇ oxide", "family": "amorphous oxide semiconductors", "design": {"base": "In", "second": "Ge", "second_percent": 26, "third": "Zn", "third_percent": 17, "fourth": "Sn", "fourth_percent": 27}, "nominal_atomic_percent": {"Ge": 9.7, "In": 11.19, "O": 62.69, "Sn": 10.07, "Zn": 6.34}, "method": "One cell of this glass, which learned potentials quenched from the melt and DFT then relaxed. One cell's values scatter about the glass's. Springs kept the hot anions from pairing. So fast a quench leaves more disorder than a real glass has, and the composition may really crystallise or unmix. VASP then calculated the cells in r²SCAN+rVV10 at one k-point, without spin. A cell counts as relaxed if no force is over 0.15 eV/Å. A learned potential proposes how the ions follow a strain or a field, and directions in which it slides are pinned. That can leave one cell's modulus a fifth too high. The moduli are Voigt's averages, an upper bound. Neighbours are counted within 1.32 times the cation's usual distance to its three nearest anions, and their means are over the cations. The mean bond length averages each kind of bond's median. The formation energy is from the elements' crystals and molecules, whose runs had their own cutoff and k-meshes, with no correction. The electrons' responses are plain r²SCAN's. ε∞ is from our DFT code, by perturbation theory on a 3×3×3 mesh, with the cells as VASP had relaxed them. The ions' part of κ is VASP's, with Born charges from a finite field at one k-point. The spectrum is VASP's, of independent electrons on a 3×3×3 mesh, with the empty bands raised by HSE06's shift. Tauc's line is fitted where α is 30,000 to 200,000 per cm, and no gap is given where it ends well below the cells' lowest transitions. The index is at 633 nm, from our DFT code's ε∞, with that spectrum's dispersion.", "check_against_measurements": {"summary": "Against measurements on dense films and bulk glasses of oxides and oxynitrides, this method's mean error, and its root-mean-square error in a change, were: density 1% low and 5% (45 cases); Young's modulus 18% low and 21% (29 cases); index 1% high and 3% (34 cases); dielectric constant κ 3% low and 37% (76 cases); Tauc gap 13% low and 23% (31 cases, and 1 with no value). Over amorphous materials of all sorts, they were 1% high and 2% for 50 bond lengths, and 1% high and 13% for 53 coordination numbers. No formation energy or thermal conductivity was compared. Those cases had ε∞ from VASP's finite field at one k-point, so the index and κ with our DFT code's ε∞ haven't been compared with measurements.", "properties": {"density": {"bar": "met", "least_change_taken_as_resolved": "12%"}, "Young's modulus": {"bar": "missed, with an error in a change of 21% (23% among films), against a bar of 11% and 64% for predicting no change", "least_change_taken_as_resolved": "26%"}, "refractive index": {"bar": "missed, with an error in a change of 4.1% among films, against a bar of 3.5% and 19% for predicting no change", "least_change_taken_as_resolved": "7%"}, "dielectric constant κ": {"bar": "missed, with an error in a change of 37% (45% among films), against a bar of 15% and 90% for predicting no change", "least_change_taken_as_resolved": "57%"}, "mean bond length": {"bar": "missed, with an error in a change of 2.7% among films, against a bar of 2% and 22% for predicting no change", "least_change_taken_as_resolved": "4%"}, "mean coordination number": {"bar": "missed, with an error in a change of 13% (15% among films), against a bar of 10% and 69% for predicting no change", "least_change_taken_as_resolved": "17%"}}}, "atoms_in_the_cell": {"Ge": 9, "In": 12, "O": 62, "Sn": 10, "Zn": 6}, "density_g_per_cm3": 6.039, "youngs_modulus_gpa": 114.231, "mean_coordination": 5.324, "mean_bond_length_angstrom": 2.044, "formation_energy_ev_per_atom": -1.75, "static_dielectric_constant": 14.036, "refractive_index": 2.051, "bulk_modulus_gpa": 107.892, "shear_modulus_gpa": 43.153, "electronic_dielectric_constant": 4.015, "hse06_gap_between_levels_at_gamma_ev": 2.451, "failures": [], "structure_from_the_learned_potential": {"cubic_cell_side_angstrom": 10.838, "positions_angstrom": {"Ge": [[1.969, 5.421, 4.917], [0.168, 7.812, 4.63], [0.037, 9.014, 7.725], [2.518, 0.728, 2.992], [5.943, 3.017, 4.602], [8.472, 0.677, 0.383], [10.204, 6.584, 1.152], [7.849, 6.708, 10.038], [10.229, 3.887, 7.113]], "In": [[4.011, 3.176, 6.835], [6.105, 2.177, 9.752], [2.066, 3.239, 10.01], [1.622, 5.854, 8.286], [9.511, 9.721, 2.691], [0.848, 0.944, 5.523], [3.745, 0.21, 0.254], [9.558, 4.18, 10.108], [6.064, 0.358, 2.838], [7.949, 3.639, 1.823], [5.604, 8.07, 0.862], [8.565, 9.804, 5.976]], "O": [[8.978, 7.618, 1.914], [5.522, 6.011, 7.468], [8.082, 8.947, 4.127], [9.115, 4.888, 6.094], [0.424, 9.037, 3.464], [9.593, 2.907, 3.164], [3.558, 4.853, 5.499], [3.496, 7.75, 0.663], [5.272, 10.093, 1.25], [6.244, 2.567, 1.136], [7.116, 2.099, 3.724], [3.983, 9.832, 6.796], [6.742, 6.363, 5.231], [2.393, 1.774, 6.758], [8.69, 2.412, 0.214], [6.493, 9.268, 7.365], [8.714, 3.749, 8.204], [7.895, 5.032, 3.266], [7.628, 8.417, 10.625], [6.076, 3.966, 8.827], [5.199, 4.117, 3.408], [9.808, 6.65, 4.184], [9.939, 10.538, 0.509], [9.876, 0.157, 4.695], [7.961, 0.166, 1.999], [10.302, 2.442, 6.119], [2.059, 0.007, 1.461], [5.906, 6.902, 9.973], [0.994, 4.945, 6.508], [1.122, 10.308, 7.204], [0.798, 4.631, 3.884], [10.172, 4.786, 1.349], [1.916, 1.122, 9.573], [7.752, 5.102, 0.048], [9.328, 9.757, 8.086], [3.57, 9.844, 9.439], [1.66, 7.145, 5.237], [4.863, 1.312, 8.008], [4.096, 1.462, 2.551], [4.47, 5.074, 0.562], [3.506, 7.041, 8.509], [2.476, 3.913, 1.726], [3.288, 4.223, 8.489], [2.461, 10.608, 4.423], [3.153, 6.098, 3.299], [5.47, 10.204, 4.527], [1.912, 5.411, 10.34], [0.524, 2.572, 0.476], [4.034, 2.276, 10.661], [10.258, 8.381, 6.175], [1.34, 1.891, 3.528], [6.221, 3.761, 6.14], [0.95, 7.044, 1.63], [0.335, 4.015, 8.72], [4.762, 1.883, 5.276], [5.952, 7.167, 2.742], [7.277, 0.423, 9.935], [8.079, 6.626, 8.285], [7.545, 0.772, 6.212], [0.958, 7.911, 8.71], [9.758, 6.585, 10.279], [4.314, 7.631, 5.4]], "Sn": [[7.367, 5.107, 7.173], [4.437, 3.318, 1.595], [4.948, 7.917, 7.273], [2.862, 0.266, 8.006], [2.66, 6.034, 1.309], [0.554, 3.349, 2.326], [4.942, 6.089, 4.259], [5.65, 0.242, 6.361], [4.763, 5.41, 9.34], [7.846, 7.012, 3.605]], "Zn": [[3.713, 9.285, 4.78], [9.603, 4.669, 4.253], [7.618, 9.477, 9.027], [2.625, 8.218, 9.858], [8.858, 1.81, 4.769], [0.67, 0.659, 0.139]]}}, "structure_relaxed_by_dft": {"cubic_cell_side_angstrom": 10.817, "positions_angstrom": {"Ge": [[1.98, 5.419, 4.908], [0.175, 7.804, 4.627], [0.023, 9.001, 7.722], [2.523, 0.726, 2.991], [5.931, 3.007, 4.582], [8.458, 0.664, 0.37], [10.187, 6.581, 1.151], [7.839, 6.699, 10.016], [10.209, 3.882, 7.1]], "In": [[4.007, 3.173, 6.829], [6.109, 2.181, 9.718], [2.056, 3.232, 9.982], [1.611, 5.851, 8.27], [9.503, 9.716, 2.696], [0.843, 0.94, 5.515], [3.758, 0.203, 0.257], [9.54, 4.171, 10.092], [6.064, 0.327, 2.847], [7.926, 3.621, 1.831], [5.602, 8.043, 0.861], [8.533, 9.785, 5.968]], "O": [[8.957, 7.614, 1.91], [5.508, 5.998, 7.446], [8.056, 8.94, 4.113], [9.109, 4.899, 6.081], [0.445, 9.028, 3.455], [9.574, 2.889, 3.151], [3.568, 4.839, 5.495], [3.496, 7.738, 0.667], [5.272, 10.058, 1.255], [6.233, 2.561, 1.116], [7.106, 2.091, 3.698], [3.966, 9.806, 6.786], [6.748, 6.35, 5.235], [2.388, 1.777, 6.743], [8.674, 2.403, 0.204], [6.486, 9.246, 7.342], [8.683, 3.753, 8.19], [7.874, 5.018, 3.269], [7.618, 8.405, 10.615], [6.048, 3.959, 8.792], [5.184, 4.109, 3.389], [9.796, 6.639, 4.171], [9.925, 10.498, 0.494], [9.854, 0.149, 4.685], [7.954, 0.169, 1.995], [10.274, 2.429, 6.115], [2.063, 0.009, 1.454], [5.889, 6.903, 9.935], [1.003, 4.932, 6.492], [1.126, 10.276, 7.184], [0.8, 4.63, 3.877], [10.151, 4.782, 1.354], [1.887, 1.124, 9.534], [7.724, 5.099, 0.059], [9.3, 9.769, 8.076], [3.564, 9.823, 9.423], [1.669, 7.148, 5.251], [4.855, 1.306, 7.994], [4.104, 1.455, 2.544], [4.465, 5.07, 0.558], [3.485, 7.035, 8.489], [2.477, 3.91, 1.731], [3.27, 4.22, 8.471], [2.455, 10.59, 4.428], [3.145, 6.088, 3.306], [5.45, 10.165, 4.527], [1.903, 5.408, 10.326], [0.527, 2.567, 0.479], [4.022, 2.268, 10.63], [10.223, 8.358, 6.172], [1.347, 1.896, 3.526], [6.226, 3.749, 6.118], [0.956, 7.041, 1.632], [0.335, 3.999, 8.705], [4.743, 1.878, 5.261], [5.944, 7.14, 2.74], [7.253, 0.413, 9.906], [8.07, 6.629, 8.258], [7.521, 0.784, 6.187], [0.938, 7.898, 8.717], [9.747, 6.562, 10.249], [4.315, 7.603, 5.398]], "Sn": [[7.356, 5.117, 7.137], [4.429, 3.309, 1.582], [4.932, 7.904, 7.269], [2.853, 0.267, 7.989], [2.658, 6.029, 1.314], [0.557, 3.348, 2.326], [4.946, 6.072, 4.258], [5.627, 0.242, 6.346], [4.747, 5.401, 9.32], [7.838, 7.001, 3.6]], "Zn": [[3.678, 9.244, 4.782], [9.59, 4.653, 4.245], [7.596, 9.453, 9.007], [2.594, 8.207, 9.853], [8.833, 1.809, 4.766], [0.668, 0.652, 0.131]]}}, "run_times": ["r²SCAN response to a field in our DFT code, 4 runs (97 to 102 atoms): 30 to 35 s each on one H100."]}